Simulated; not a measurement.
{"material": "amorphous Si₁₀Ge₈Ga₇Te₇₅", "family": "chalcogenide glasses", "design": {"Ge": 8, "As": 0, "Sb": 0, "Si": 10, "Ga": 7, "chalcogens": {"Te": 100}}, "nominal_atomic_percent": {"Si": 10, "Ge": 8, "Ga": 7, "Te": 75.0}, "method": "A learned potential (a NEP fitted to r²SCAN-D3) cooled 16 melts of about 400 atoms from 1400 K at 0.5 K/ps in LAMMPS. The melts were cooled under 0.1 GPa, which was then released. The densities and neighbours are the potential's, at 300 K, over the 16 that stayed amorphous. The mean coordination counts an atom's neighbours, which lie within 1.18 times the sum of the covalent radii. The neighbours are counted in the same way. The rest are means over small cells, which the potential quenched faster. r²SCAN-D3 in the DFT code relaxed the atoms without spin, in a cell whose volume the potential had set, and HSE06 was run on the result. A gap lies between a cell's highest filled and lowest empty levels at Γ. The gap without tail states leaves about four orbitals per hundred atoms out of each band. The formation energy is from the elements' crystals, with no correction. The quench is many orders of magnitude faster than any real melt's, and the glass has no hydrogen or pores, so a deposited film may be denser or lighter. This composition may crystallise or unmix when it is really melted. In tests r²SCAN-D3 lowered the potential's resting cells by 20 to 75 meV/atom, so the potential's structures are approximate.", "check_against_measurements": {"summary": "This method's density was compared with 44 bulk chalcogenide glasses. It was 5% low on average and 12% low at worst, and a change between any two was off by 4.4% (root mean square). Between like glasses of one series it did no better than keeping the volume of an atom constant. The error follows the composition, for a reason that is unchecked. Ge–As–Se glasses with at most 25% Ge and at least 60% Se were 6 to 10% too light and GeS₂ 12%, while selenides with 33 to 40% Ge were within 2%, glasses with Ga within about 3%, and tellurides 0 to 5% too light. The number density is the same quantity over the known mean mass, so it has the same errors. No deposited film was compared, and nor was any gap, formation energy or coordination number.", "properties": {"density": {"bar": "met", "least_change_taken_as_resolved": "13%"}, "number density": {"bar": "met", "least_change_taken_as_resolved": "13%"}}}, "density_g_per_cm3": {"mean": 5.091, "standard_error": 0.008}, "atoms_per_nm3": {"mean": 28.079, "standard_error": 0.042}, "mean_coordination": {"mean": 2.638, "standard_error": 0.007}, "formation_energy_ev_per_atom": {"mean": -0.006, "standard_error": 0.002}, "r2scan_gap_ev": {"mean": 0.392, "standard_error": 0.063}, "r2scan_gap_without_tail_states_ev": {"mean": 0.98, "standard_error": 0.022}, "hse06_gap_ev": {"mean": 0.611, "standard_error": 0.099}, "hse06_gap_without_tail_states_ev": {"mean": 1.331, "standard_error": 0.029}, "each_glass_density_g_per_cm3": [5.122, 5.082, 5.132, 5.104, 5.065, 5.075, 5.084, 5.038, 5.067, 5.094, 5.122, 5.07, 5.126, 5.121, 5.12, 5.043], "neighbours": {"Ga": {"Si": {"number": 0.004, "distance_angstrom": 2.431}, "Te": {"number": 3.991, "distance_angstrom": 2.651}}, "Ge": {"Ge": {"number": 0.109, "distance_angstrom": 2.544}, "Si": {"number": 0.07, "distance_angstrom": 2.44}, "Te": {"number": 3.711, "distance_angstrom": 2.667}}, "Si": {"Ga": {"number": 0.003, "distance_angstrom": 2.431}, "Ge": {"number": 0.056, "distance_angstrom": 2.44}, "Si": {"number": 0.166, "distance_angstrom": 2.357}, "Te": {"number": 3.775, "distance_angstrom": 2.539}}, "Te": {"Ga": {"number": 0.372, "distance_angstrom": 2.651}, "Ge": {"number": 0.396, "distance_angstrom": 2.667}, "Si": {"number": 0.503, "distance_angstrom": 2.539}, "Te": {"number": 0.925, "distance_angstrom": 2.879}}}, "small_cells": {"asked": 6, "relaxed": 6, "with_hse06": 6, "whose_relaxation_ended_early": 0, "with_crystalline_order": 0}, "run_times": ["a learned potential's quench at 0.5 K/ps in LAMMPS, 4 melts to a run, 4 runs (400 atoms): 5,703 to 6,991 s each on 4 vCPUs (AMD EPYC).", "a learned potential's quench of 6 small cells in LAMMPS (80 atoms): 250 s on 4 vCPUs (AMD EPYC).", "r²SCAN-D3 relaxation, 6 runs (78 to 82 atoms): 161 to 599 s each on 16 vCPUs (AMD EPYC, Intel Xeon).", "r²SCAN-D3 single point, 6 runs (78 to 82 atoms): 8 to 19 s each on 16 vCPUs (AMD EPYC, Intel Xeon).", "HSE06 single point, 6 runs (78 to 82 atoms): 34 to 101 s each on 16 vCPUs (AMD EPYC, Intel Xeon)."]}